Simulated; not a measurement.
{"formula": "Ba2NdMoO6", "space_group": "P-1", "property": "orbital make-up of the electronic states", "method": {"name": "r²SCAN+U (U = 2.7 eV on Mo), with Löwdin's projections of the states", "program": "our DFT code", "known_error": "In our tests on eleven compounds of Cr to Ni, VASP's U, which acts on other orbitals than our DFT code's, gave the d states 1 to 9 points more of the valence edge, in one made the lowest empty state another band's, and moved the d states' centre up by up to 0.4 eV and the anion's p down by up to 0.6 in the five where those were compared, while another choice of orbitals often changes a share by 10 to 60% of itself."}, "notes": ["Our DFT code projects the states on free atoms' orbitals, made orthogonal by Löwdin's method, and our own script averages over energy, so counts and shares are approximate.", "A shell's centre is the mean energy of the middle 80% of its filled states, over all its element's atoms, and its marks are the means around their 10% and 90% points. Its count includes its share of the bonds, so a formally empty shell has one too.", "What a shell has below the lowest energy that is counted, as in the 2s bands of N, O and F, is left out, so its count can be short.", "Energies are from the valence-band top, and states are counted down to −12 eV, or −17 for Ba 5p. A shell may have gaps between its marks, so its centre is a mean and needn't be a level. Weight in a distant band can pull a mark far out, and the centre too.", "The U lowers the filled states of the shell that it acts on and raises the empty ones, so these figures depend on its size.", "The shares of the highest filled and the lowest empty state are means over any states that are degenerate with them. Those within 0.3 eV can differ, since a flatter band nearby can outweigh that state.", "The rest of the states lies in shells that aren't named, such as most elements' outer s, or in no orbital, as between the atoms. Most metals' empty p shells aren't projected on, so their neighbours' counts and shares take in part of that weight.", "The empty d shell of Ba is projected on for the shares, and not for the counts.", "The d shells of Ba and Nd are wide enough to take in part of the neighbours' states, so their weight in the filled states can be too high.", "These states are calculated without spin–orbit coupling, which would split Ba 5p.", "The remaining notes are on the crystal's structure and ground state.", "The crystal's structure is within 0.1 Å of space group C2/m.", "Nd is calculated as trivalent, with its 4f electrons held in the core, so their moment and levels are left out. Its PAW file is pslibrary's, regenerated with an added f projector that was set by agreement with VASP.", "The gap in r²SCAN+U may be too narrow, but a U on Mo or W can also open a gap in a crystal that is really a metal.", "r²SCAN+U can choose the wrong magnetic order, or give one to a crystal that really has none.", "A U can give moments to a compound with one d electron that really has none, as it does the metal SrVO₃, and VO₂, whose ions really pair."], "caution": "The crystal's structure or ground state is in some doubt; see the notes after the results.", "values": {"filled_shells": {"Ba 5p": {"electrons_per_atom": 5.9, "centre_eV": -12.4, "lower_mark_eV": -12.6, "upper_mark_eV": -11.8}, "Nd 5d": {"electrons_per_atom": 1.3, "centre_eV": -3.79, "lower_mark_eV": -5.6, "upper_mark_eV": -2.2}, "Mo 4d": {"electrons_per_atom": 3.4, "centre_eV": -4.77, "lower_mark_eV": -5.8, "upper_mark_eV": -1.0}, "O 2p": {"electrons_per_atom": 5.0, "centre_eV": -3.29, "lower_mark_eV": -5.2, "upper_mark_eV": -2.0}}, "shares_within_0.3_eV_of_the_valence_band_top_percent": {"Mo 4d": 46, "O 2p": 42, "Ba 5d": 5, "Nd 5d": 4, "the rest": 4}, "shares_within_0.3_eV_of_the_conduction_band_bottom_percent": {"Mo 4d": 63, "Nd 5d": 15, "O 2p": 14, "Ba 5d": 6, "the rest": 3}, "shares_of_the_highest_filled_state_percent": {"Mo 4d": 46, "O 2p": 45, "Ba 5d": 5, "the rest": 5}, "shares_of_the_lowest_empty_state_percent": {"Mo 4d": 63, "Nd 5d": 18, "O 2p": 11, "Ba 5d": 6, "the rest": 2}}, "structure": {"cell": {"a": 6.042, "b": 6.007, "c": 6.081, "alpha": 59.7, "beta": 59.82, "gamma": 88.65}, "sites": [["Ba", "2i", 0.2591, 0.7552, 0.4929], ["Nd", "1a", 0, 0, 0], ["Mo", "1e", 0.5, 0.5, 0], ["O", "2i", 0.2177, 0.6636, 0.055], ["O", "2i", 0.3013, 0.2394, 0.4643], ["O", "2i", 0.3039, 0.2341, -0.0021]], "relaxed_in": "r²SCAN+U (U = 2.7 eV on Mo)", "starting_structure": "a measured one from the Crystallography Open Database"}, "ground_state": {"method": "r²SCAN+U", "program": "our DFT code", "energy_above_hull_meV_per_atom": 4, "magnetic_order_without_4f_moments": "antiferromagnetic"}, "notes_on_the_results": {"notes": ["The highest energy at which Ba 5p holds most of the states is −12.21 eV, and the next band begins 5.85 eV above that.", "The remaining notes are on the crystal's structure and ground state.", "The electrons with a U may settle in several states, and this is the lowest that a search found in this cell."]}, "run_times": {"this_property": ["Our DFT code, r²SCAN+U single point with density of states, 2 runs (20 atoms, 100 k-points, 567-point k-mesh for the density of states, spin-polarised): 3.3 to 5.0 min each on 16 vCPUs (AMD EPYC).", "Of these, the runs added for the analysis of the shells (methods run: r²SCAN+U) used 53 vCPU-minutes.", "Of these, the runs added for the analysis of the band edges (methods run: r²SCAN+U) used 80 vCPU-minutes.", "A calculation may also rest on runs that weren't added for it."]}}